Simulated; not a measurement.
{"formula": "IrPd2Zn5", "space_group": "I4/mmm", "property": "relaxed structure and formation energy", "method": {"name": "r²SCAN", "program": "dft", "known_error": "On alloys and other crystals with few anions or none in our tests, it missed measured formation enthalpies by 0.05 eV per atom and volumes by 1.5% on average. Its competing phases and elements may have used any of our builds. Put on one zero, their energies agreed within 0.13 meV per atom in nine of ten, but about one magnetic run in fifty ended in another state."}, "notes": ["A learned potential took the relaxation's first steps, and DFT finished it. No distortion of lower symmetry was looked for, except any that an order of spins or orbitals brings, so the crystal may be unstable against one.", "The values with spin–orbit coupling rest on a further run, with no atom moved. All the others leave it out.", "The hull is built from a list of measured and predicted phases of these elements, in the same method. Most of those were relaxed by a learned potential and then loosely by DFT, which in a few left the potential's cell as it was.", "In our tests the cohesive energies of 22 transition metals missed by 0.4 eV per atom on average, and a compound carries its elements' errors in proportion.", "The states at the Fermi level are averaged over about 0.1 eV.", "A label such as Zn1 counts that element's sites, in the structure's order.", "The formation energy is relative to fcc Ir, fcc Pd (ferromagnetic in r²SCAN, unlike the real metal; the moments lower that metal by about 10 meV per Pd atom) and hcp Zn.", "Our list of phases has no other structure of this formula, so none was compared."], "structure": {"cell": {"a": 3.897, "c": 14.551}, "sites": [["Ir", "2a", 0, 0, 0], ["Pd", "4e", 0, 0, 0.2464], ["Zn", "2b", 0, 0, 0.5], ["Zn", "8g", 0, 0.5, 0.1268]], "relaxed_in": "r²SCAN", "before_relaxation": {"source": "a calculated one from the Alexandria database", "space_group": "I4/mmm", "cell": {"a": 3.939, "c": 14.794}, "sites": [["Ir", "2a", 0, 0, 0], ["Pd", "4e", 0, 0, 0.2465], ["Zn", "2b", 0, 0, 0.5], ["Zn", "8g", 0, 0.5, 0.1272]]}}, "values": {"formation_energy_eV_per_atom": -0.395, "energy_above_hull_meV_per_atom": 42, "cohesive_energy_eV_per_atom": 3.23, "band_gap_eV": 0.0, "states_at_fermi_level_per_eV_per_atom": 0.25, "unenhanced_sommerfeld_coefficient_mJ_per_K2_per_mol_of_atoms": 0.58, "density_g_per_cm3": 11.0, "volume_Å3_per_atom": 13.81, "magnetic_order": "none", "formation_energy_with_spin_orbit_eV_per_atom": -0.387, "band_gap_with_spin_orbit_eV": 0.0, "states_at_fermi_level_with_spin_orbit_per_eV_per_atom": 0.25, "dimensions_of_bonding": 3, "is_polar": false, "nearest_neighbours_Å": {"Pd–Zn": 2.61, "Ir–Zn": 2.68, "Zn–Zn": 2.68}, "neighbours": {"Ir": "12 Zn (8 at 2.68 and 4 at 2.76 Å) [cuboctahedron]", "Pd": "8 Zn (4 at 2.61 and 4 at 2.68 Å) and 4 Pd at 2.76 Å [cuboctahedron]", "Zn1": "8 Zn at 2.68 Å and 4 Ir at 2.76 Å [cuboctahedron]", "Zn2": "4 Pd (2 at 2.61 and 2 at 2.68 Å), 2 Ir at 2.68 Å and 6 Zn (2 at 2.68 and 4 at 2.76 Å) [cuboctahedron]"}, "shortest_distances_of_other_pairs_Å": {"Ir–Pd": 3.59, "Ir–Ir": 3.9}, "lowest_mixture_of_other_formulas": [{"formula": "Ir4Zn9", "space_group": "I4/mmm", "share_of_atoms": 0.406, "formation_energy_eV_per_atom": -0.305, "structure_is_from": "our own calculations"}, {"formula": "PdZn", "space_group": "P4/mmm", "share_of_atoms": 0.406, "formation_energy_eV_per_atom": -0.596, "structure_is_from": "the Materials Project"}, {"formula": "PdZn3", "space_group": "I4/mmm", "share_of_atoms": 0.188, "formation_energy_eV_per_atom": -0.376, "structure_is_from": "the Materials Project"}], "energy_above_that_mixture_meV_per_atom": 42}, "notes_on_the_results": {"notes": ["No lower state came from starting with parallel or opposed spins."]}, "run_times": {"relaxation_and_ground_state": ["The learned potential PET-MAD, first guess at the structure, which DFT may not use (8 atoms): 10 s on 4 vCPUs (Intel Xeon).", "r²SCAN single point, 9 runs: from 8 s (8 atoms, 400 k-points, light settings) to 26 s (16 atoms, 196 k-points, spin-polarised, light settings) on 4 vCPUs (AMD EPYC), summing to 1.8 min.", "r²SCAN single point, 2 runs (16 atoms, spin-polarised, light settings): 13 s (200 k-points) and 23 s (288 k-points) on 16 vCPUs (AMD EPYC).", "r²SCAN relaxation (8 atoms, 400 k-points, 6 steps): 18 s on 4 vCPUs (AMD EPYC).", "r²SCAN relaxation (8 atoms, 800 k-points, 4 steps): 9 s on 16 vCPUs (AMD EPYC).", "r²SCAN single point with band energies (8 atoms, 400 k-points, bands at 184 k-points): 21 s on 4 vCPUs (AMD EPYC).", "r²SCAN single point with density of states (8 atoms, 243 k-points, 1,944-point k-mesh for the density of states): 19 s on 4 vCPUs (AMD EPYC).", "r²SCAN+SOC single point with density of states (8 atoms, 243 k-points, 1,944-point k-mesh for the density of states): 16 s on 16 vCPUs (AMD EPYC).", "Together these used 28 vCPU-minutes."]}}